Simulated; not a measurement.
{"property": "migration barrier of a dopant or an impurity", "host": "InGaZnO4", "host_structure": "ordered crystalline", "guest": "H", "defect": "interstitial H", "charge": 1, "unpaired_electrons": 0, "choice_of_charge": "A rough first look in r²SCAN tried the charges +1 and −1, and set aside −1, for which it had no lowest form that held its carriers. This one was taken as the only one left. It needn't be the stable one at a given Fermi level.", "definition": "The highest point of the lowest path that was found on which the guest can travel without end in at least one direction, counted from the defect's lowest form (a form is a relaxed local minimum), at a fixed charge and spin. As for diffusion in equilibrium, the path needn't pass through that form, though a guest that starts there has to get out of it first. The guest may take a host atom's site while that atom stays beside it (within 3.3 Å for the lowest form, unless the path has a lower one, and about 4.6 Å on the way, or 0.3 Å more in the larger cell). It leaves out the energy to form the defect, and any trapping at others.", "method": "Plane-wave PAW DFT in our DFT code, on the host's r²SCAN lattice, with the supercell fixed and all atoms free. Forms were relaxed from many starts and joined by climbing-image elastic bands, in r²SCAN at 420 eV, in 84 sites with one mean-value k-point. The search then went on from its low forms and hops in 252 sites with one mean-value k-point. In all it took 120 relaxations and 118 bands in r²SCAN. r²SCAN's barrier is from single points on the deciding structures, at 520 eV with 2×2×2 k-points. HSE06's adds to each of those the change from r²SCAN to HSE06 in the 84-site cell, where both relaxed the forms and the bands. HSE06 had no search of its own. The barrier has no spin polarisation. Single points at 420 eV, with the searches' k-points, then tested the lowest form and the highest saddle against r²SCAN's triplet and, if that lay under 2.5 eV above, against a start with opposite spins. Warnings about magnetism can come from those. A charged cell has a uniform background, and no correction, which would nearly cancel in a barrier. There is no zero-point, thermal, spin–orbit or added dispersion term.", "known_errors": "Against measured barriers of interstitials, r²SCAN missed 13 in covalent semiconductors, mostly silicon, by 0.11 eV on average (at worst 0.75 too low); 5 of H, Li and He in TiO₂, SnO₂ and In₂O₃ by 0.42 eV on average (at worst 1.15 too low); and 10 loosely measured ones, most in nitrides, by 0.43 eV on average (at worst 1.15 too low). HSE06 did about as well. None was of a halogen or in HfO₂, ZrO₂ or Al₂O₃, and a measured barrier can include trapping or be along a harder direction. The search can miss a lower form or path. A second one, with other random starts and twice the effort, moved 3 of 97 barriers by over 0.1 eV. VASP, on the same structures, came within 0.02 eV of 18 r²SCAN barriers of closed-shell defects in hosts with a gap, on average, and 0.11 at worst.", "migration_barrier_eV": {"r2SCAN": 0.38, "HSE06": 0.39}, "r2SCAN_barrier_is_for_travel": "along [0 1 0]", "directions": {"about": "These are r²SCAN's as relaxed, and those by extent count from form A. Directions and planes are in the conventional cell, and stand for their equivalents, which together may span more dimensions than one path does. All but the lowest had a lighter search, and so are upper bounds.", "r2SCAN_barriers_by_extent_of_travel_eV": {"along [0 1 0]": 0.37, "within the (0 0 1) plane": 0.55, "in all three dimensions": 1.38}}, "path": {"about": "Structures and energies here are r²SCAN's as relaxed, before the final single points, and energies count from form A. A letter stands for all of a form's copies by symmetry, and a hop may be taken either way. Up to five of the lowest forms are listed, with those on the path. Other atoms than those named may lie well off their sites.", "forms": {"A": {"r2SCAN_energy_eV": 0.0, "is": "H between the sites. Nearest to the guest are 1 O at 0.97 Å."}, "B": {"r2SCAN_energy_eV": 0.11, "is": "H between the sites. Nearest to the guest are 1 O at 0.98 Å and 1 O at 1.87 Å."}, "C": {"r2SCAN_energy_eV": 0.2, "is": "H 0.8 Å from a site of O. Nearest to the guest are 1 O at 0.98 Å and 1 O at 1.74 Å."}, "D": {"r2SCAN_energy_eV": 0.2, "is": "H between the sites. Nearest to the guest are 1 O at 0.99 Å and 1 O at 1.71 Å."}, "E": {"r2SCAN_energy_eV": 0.26, "is": "H 0.9 Å from a site of O. Nearest to the guest are 1 O at 0.97 Å."}, "F": {"r2SCAN_energy_eV": 0.26, "is": "H between the sites. Nearest to the guest are 1 O at 1.00 Å and 1 O at 1.69 Å."}}, "hops": [{"hop": 1, "between": ["A", "F"], "largest_moves": "H by 1.1 Å", "r2SCAN_energies_along_it_eV": [0.0, 0.02, 0.15, 0.37, 0.26], "is_the_highest": true}, {"hop": 2, "between": ["D", "F"], "largest_moves": "H by 1.5 Å", "r2SCAN_energies_along_it_eV": [0.2, 0.27, 0.29, 0.33, 0.26]}], "a_sequence_of_hops_that_repeats": [1, 2, 2, 1], "at_the_highest_saddle": "Nearest to the guest are 2 O at 1.19 to 1.26 Å and 1 Zn at 1.91 Å."}, "r2SCAN_as_relaxed_by_sites_in_the_supercell_eV": {"84": 0.4, "252": 0.37, "84, for the larger cell's form and saddle": 0.4}, "structures": {"about": "The cells are the host's r²SCAN ones. The atoms are those within 4.5 Å of the guest, in Å from it, as r²SCAN relaxed them. The saddle needn't lie beside the lowest form.", "space_group": "P2/m (10)", "conventional_cell_ang": [[5.758, 0.0, 0.0], [0.0, 3.296, 0.0], [-2.003, 0.0, 8.598]], "supercell_ang": [[7.76, 9.887, -8.598], [7.76, -9.887, -8.598], [-9.513, 9.887, -8.598]], "lowest_form": ["H 0.00 0.00 0.00", "O 0.15 -0.04 -0.96", "O -0.88 1.55 1.08", "O -0.88 -1.65 1.09", "Zn -0.95 1.75 -0.93", "O 2.00 -0.04 0.99", "Zn -0.94 -1.82 -0.91", "Ga 2.09 -0.04 -0.95", "In 0.06 -0.05 2.31", "O -2.87 1.62 -1.18", "O 0.16 3.28 -1.29", "O -2.87 -1.70 -1.17", "O 2.93 1.61 -1.18", "O 1.88 -0.04 -3.04", "O 2.93 -1.69 -1.18", "O 0.16 -3.36 -1.29", "O -0.75 1.55 -3.17", "Ga 0.12 -0.04 -3.64", "O -0.75 -1.64 -3.16", "O 1.06 1.63 3.14", "O 1.06 -1.72 3.14", "O -1.89 -0.04 3.25", "In -2.81 1.60 2.08", "In 0.07 3.25 2.08", "O -3.75 -0.04 0.96", "In -2.81 -1.69 2.08", "Ga -3.77 -0.04 -0.98", "O 2.00 3.24 0.96", "In 0.07 -3.34 2.09", "Ga 2.01 3.26 -0.98", "In 2.96 1.61 2.10", "O 2.00 -3.33 0.96", "In 2.96 -1.69 2.10", "Ga 2.01 -3.34 -0.97"], "highest_saddle": ["H 0.00 0.00 0.00", "O -0.49 0.73 0.81", "O 0.39 -0.60 -1.04", "Zn -0.68 1.07 -1.43", "In 0.42 -0.84 2.11", "O 2.34 -0.78 0.85", "Ga 2.28 -0.74 -1.09", "Zn -0.55 -2.38 -1.04", "O -0.57 -2.42 0.95", "O 0.47 2.59 -1.51", "O -2.58 0.90 -1.37", "In 0.41 2.51 1.87", "In -2.49 0.85 1.86", "O 1.36 0.89 2.93", "O -1.55 -0.76 3.03", "O 2.31 2.51 0.76", "O -3.43 -0.78 0.76", "O 3.22 0.88 -1.37", "O -0.46 0.88 -3.47", "Ga 2.32 2.53 -1.18", "Ga -3.45 -0.78 -1.18", "O -2.51 -2.41 -1.37", "In 3.28 0.87 1.92", "Ga 0.43 -0.74 -3.85", "O 2.17 -0.75 -3.24", "In -2.49 -2.43 1.90", "O -0.43 -2.32 -3.37", "O 1.41 -2.50 2.97", "O -1.51 2.47 2.96", "O 3.19 -2.38 -1.37", "O -0.59 4.15 0.88", "O 0.46 -4.02 -1.48", "O -3.43 2.52 0.77", "Zn -0.56 4.22 -1.10", "Ga -3.47 2.56 -1.17"]}, "warnings_in_any_run_including_those_set_aside": {"cutoff_below_recommended": "The cutoff of 420 eV is below the recommended 500 eV.", "barrier_in_doubt": "The path is highest at an end point, so it has no barrier, to the accuracy of force_tolerance.", "neb_end_point": "The last end point has a residual force of 0.16 eV/Å, so the barrier from this end point is underestimated.", "lost_moment": "An atom or the cell lost its initial magnetic moment."}, "run_times": ["a first look at one charge, with several r²SCAN relaxations side by side, in our DFT code (85 atoms): 163 s on 16 vCPUs (AMD EPYC).", "a stretch of the search, which is many r²SCAN relaxations and elastic bands, in our DFT code, 5 runs (85 to 253 atoms): 1,364 to 6,398 s each on 16 vCPUs (AMD EPYC).", "r²SCAN single point, in our DFT code, 2 runs (85 atoms): 15 to 18 s each on 16 vCPUs (AMD EPYC).", "r²SCAN single point, at the higher cutoff and on the finer mesh, in our DFT code, 7 runs (253 atoms): 306 to 652 s each on 16 vCPUs (AMD EPYC, Intel Xeon).", "relaxations in r²SCAN and then in HSE06, in our DFT code, 2 runs (85 atoms): 74 to 83 s each on 16 vCPUs (AMD EPYC).", "elastic bands in r²SCAN and then in HSE06, with their ends' relaxations, in our DFT code, 5 runs (85 atoms): 307 to 545 s each on 16 vCPUs (AMD EPYC).", "HSE06 single point, in our DFT code (85 atoms): 59 s on 16 vCPUs (AMD EPYC).", "r²SCAN single points that test a closed shell against spin-polarised states, in our DFT code, 3 runs (85 to 253 atoms): 47 to 626 s each on 16 vCPUs (AMD EPYC)."]}